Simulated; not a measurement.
{"formula": "BaPdPt", "space_group": "Imma", "property": "electric field gradients and quadrupole couplings", "method": {"name": "r²SCAN", "program": "our DFT code", "known_error": "These runs use's own PAW data, which differ from the ground state's."}, "notes": ["The gradients are for atoms at rest. Vzz is the tensor's principal value of largest size. A coupling is the size of eQVzz/h, for the isotope's tabulated quadrupole moment Q (Stone, IAEA, INDC(NDS)-0833, 2021).", "Spin–orbit coupling is left out, which can move the gradients at and beside Pt. In our tests it moved some heavy elements' by next to nothing, and Bi's in Bi₂Se₃ by over half.", "We haven't compared a gradient at Pt with measurement, so the known error doesn't cover it."], "caution": "Some of these results are doubtful; see the notes after them.", "values": {"sites": {"Ba": {"Vzz_1e21_V_per_m2": 1.33, "asymmetry": 0.9, "isotope": "137Ba", "quadrupole_coupling_size_MHz": 7.61, "highest_NQR_line_MHz": 4.28}, "Pd": {"Vzz_1e21_V_per_m2": -13.8, "asymmetry": 0.01, "isotope": "105Pd", "quadrupole_coupling_size_MHz": 220, "highest_NQR_line_MHz": 66.0}, "Pt": {"Vzz_1e21_V_per_m2": -32.7, "asymmetry": 0.04, "Vzz_axis": "at 32° to its shortest bond (to Pt)"}}}, "structure": {"cell": {"a": 5.596, "b": 5.702, "c": 8.031}, "sites": [["Ba", "4e", 0, 0.25, 0.6228], ["Pd", "4a", 0, 0, 0], ["Pt", "4c", 0.25, 0.25, 0.25]], "relaxed_in": "r²SCAN", "starting_structure": "a calculated one from the Open Quantum Materials Database"}, "ground_state": {"method": "r²SCAN", "program": "our DFT code", "energy_above_hull_meV_per_atom": 0, "magnetic_order": "none"}, "notes_on_the_results": {"notes": ["Among the atoms of Pt, Vzz lies along 2 different directions.", "By Löwdin's projections in our DFT code, Pt's d orbitals hold 9.10 electrons, and dxy + dx²−y² − (dxz + dyz)/2 − dz² is +0.13, with z along the axis of Vzz. These counts move charge from anions to cations, so they compare only between sites with like neighbours, and to about 0.03 electron. A positive imbalance makes Vzz more positive, but uneven p orbitals, which aren't counted, often outweigh it.", "The gradient at Pd and Pt is what is left of large parts that cancel. In our repeats of gradients over 0.3 × 10²¹ V/m² that passed our other checks, our DFT code's and VASP's sizes differed by over a quarter at 3 of 36 sites of Pd.", "At Ba and Pd, a coarser mesh of k-points may change the gradient by up to a quarter, or by 0.04 × 10²¹ V/m² where it is small.", "Where the asymmetry is near 1, Vzz's sign and axis say little."]}, "run_times": {"this_property": ["Our DFT code, r²SCAN single point with electric field gradients (6 atoms, 3,072 k-points): 2.0 min on 4 vCPUs (Intel Xeon).", "Our DFT code, r²SCAN single point with electric field gradients on a coarser k-mesh as a check (6 atoms, 1,536 k-points): 60 s on 4 vCPUs (Intel Xeon).", "Our DFT code, r²SCAN single point (6 atoms, 9×9×9 k-mesh): 23 s on 4 vCPUs (AMD EPYC).", "Together these used 13 vCPU-minutes."]}}